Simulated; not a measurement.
{"formula": "Mg8PdIn2", "space_group": "I4/mmm", "property": "plasma frequency and Fermi velocity", "method": {"name": "r²SCAN", "program": "The DFT code and BoltzTraP2 26.3.1", "known_error": "In our tests on 28 metals, its plasma frequencies missed the measured ones by 13% in the median and were mostly too high, most of all in the magnets Fe and FeSn, at 1.7 and 2.6 times the measured."}, "notes": ["BoltzTraP2 interpolated the bands from 212 irreducible k-points. The sums over the Fermi surface are at 300 K, without spin–orbit coupling. The plasma frequency is Drude's, unscreened. All electrons are taken to have one mean free path λ, which isn't calculated. Correlations that make electrons heavier are left out."], "structure": {"cell": {"a": 4.571, "c": 22.645}, "sites": [["Mg", "4d", 0, 0.5, 0.25], ["Mg", "4e", 0, 0, 0.1532], ["Mg", "8g", 0, 0.5, 0.0639], ["Pd", "2a", 0, 0, 0], ["In", "4e", 0, 0, 0.34]], "relaxed_in": "r²SCAN", "starting_structure": "a calculated one from the Alexandria database"}, "values": {"plasma_frequency_eV": 5.26, "rms_fermi_velocity_1e5_m_per_s": 8.73, "resistivity_times_mean_free_path_1e-16_ohm_m2": 16.5, "lowest_plasma_frequency_eV": 4.21, "highest_plasma_frequency_eV": 5.71, "resistivity_times_mean_free_path_along_best_axis_1e-16_ohm_m2": 14.2, "resistivity_times_mean_free_path_along_worst_axis_1e-16_ohm_m2": 24.2}, "ground_state": {"method": "r²SCAN", "program": "dft", "energy_above_hull_meV_per_atom": 4, "magnetic_order": "none"}, "notes_on_the_results": {"notes": ["The plasma frequency is 5.71 eV in the ab plane and 4.21 along c, with a root mean square of 5.26. On their own k-mesh, these sums have 0.30 states per eV and atom at the Fermi level.", "The resistivity times λ is 14.2 × 10⁻¹⁶ Ω m² in the ab plane and 24.2 along c, with a harmonic mean of 16.5."]}, "run_times": {"this_property": ["r²SCAN single point with band energies (11 atoms, 243 k-points, bands at 45 k-points): 18 s on 4 vCPUs (AMD EPYC).", "r²SCAN single point with band energies, 4 runs (11 atoms, 243 k-points): from 8 s (bands at 87 k-points) to 15 s (bands at 320 k-points) on 16 vCPUs (AMD EPYC), summing to 48 s.", "BoltzTraP2, band interpolation and Boltzmann transport, 3 runs (11 atoms): from 11 s (8 bands, 212 irreducible k-points) to 17 s (9 bands, 87 irreducible k-points) on 4 vCPUs (Intel Xeon), summing to 41 s.", "Together these used 17 vCPU-minutes."]}}